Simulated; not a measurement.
{"formula": "MnFeCo2", "space_group": "P4/mmm", "property": "magnetocrystalline anisotropy and orbital moments", "method": {"name": "r²SCAN with spin–orbit coupling, in the projected form, by second variation, summed by tetrahedra, without the spins' canting", "program": "dft", "known_error": "On 20 ferromagnetic metals in our tests, given their measured structures and orders, it had the measured easy direction for 16 and the anisotropy constant within a factor of two for 10, but another order can reverse its sign. r²SCAN has no unique form for spins that can tilt. On 60 random magnets with small cells, in the DFT code but with smearing, older PAW data and coarser k-meshes, the spin–orbit part in its multicollinear form, which we trust less, differed from the projected form's by a median of 21%, and had the other sign for 6."}, "notes": ["These values belong to the calculated collinear order, which may well not be the real one, and another order would have others.", "The anisotropy is for 0 K, and includes the dipolar energy. We haven't tested the orbital moments against measurements.", "The remaining notes are on the crystal's structure and ground state.", "r²SCAN puts the magnetic metals Cr, Fe and Co too low in energy beside many of their compounds, so one that has been made can seem unstable, most of all where that element is among its competing phases.", "r²SCAN can give a metal moments that are too large, or that the real one lacks, and can choose the wrong order."], "structure": {"cell": {"a": 4.023, "c": 2.838}, "sites": [["Mn", "1a", 0, 0, 0], ["Fe", "1c", 0.5, 0.5, 0], ["Co", "2e", 0, 0.5, 0.5]], "relaxed_in": "r²SCAN", "starting_structure": "a calculated one from the Alexandria database"}, "values": {"anisotropy_constant_MJ_per_m3": -0.24, "anisotropy_energy_meV_per_magnetic_atom": -0.017, "easy_plane_at_right_angles_to": "c", "direction_is_clear_of_the_k_point_error": true, "field_that_turns_it_out_of_the_plane_T": 0.26, "spin_magnetisation_T": 2.29, "orbital_moments_μB": {"spins along c": {"Mn": 0.012, "Fe": 0.048, "Co": 0.055}, "spins along a": {"Mn": 0.013, "Fe": 0.049, "Co": 0.054}}}, "ground_state": {"method": "r²SCAN", "program": "dft", "energy_above_hull_meV_per_atom": 15, "magnetic_order": "ferromagnetic"}, "notes_on_the_results": {"notes": ["Spin–orbit coupling is added to the collinear state by second variation. In r²SCAN the spin moments within atomic spheres are Mn 3.13, Fe 3.02, Co 1.67 μB. The magnetic atoms are taken to be those of Mn, Fe and Co.", "The spins lie in the plane at right angles to c. Along c they cost 0.0171 meV per magnetic atom more, so K = −0.239 MJ/m³, to within about 0.014 from the k-points and how they are summed.", "In meV per magnetic atom, the energy along a less that along c is made of −0.0179 from spin–orbit coupling in second variation with smearing, +0.0004 from removing the smearing and +0.0003 from the dipolar fields between the atoms (without a sample's shape). Half the change in each element's spin–orbit energy is Mn +0.0130, Fe −0.0104, Co −0.0203. That splits what two elements cause together equally between them, and would add up to the first part if second order were exact.", "Orbital moments are means over a site's atoms, projected on orthogonalised (Löwdin) atomic orbitals, in second variation, and positive where parallel to the atom's spin.", "As a magnet it has no easy axis, and so no magnetic hardness.", "The dipolar part is summed over the spin density of the run without spin–orbit coupling. It leaves out each atom's field on itself, taking an atom to be all the points that lie nearest to it.", "In its projected form, r²SCAN sees the spin density only along the direction that is being tested, so a tilt of the spins away from that direction has no exchange field. Symmetry lets the spins cant when they lie along some of these directions. The projected form leaves out the energy of that canting, which can exceed the whole anisotropy, and reverse its sign.", "The finest k-mesh has 8,424 points. The directions' energies are summed on it by tetrahedra, which have no smearing but converge more slowly with the k-mesh. The density, the spin and orbital moments and the elements' shares have a Gaussian smearing of 0.1 eV. The PAW data and the cutoff, of 561 eV, are the defaults of the DFT code."]}, "run_times": {"this_property": ["r²SCAN single point (4 atoms, 1,053 k-points, spin-polarised): 12 s on 4 vCPUs (Intel Xeon).", "NumPy and SciPy, dipolar sum over the spin density: 2 s on 4 vCPUs (Intel Xeon).", "r²SCAN single point with force-theorem magnetic anisotropy, continued from the converged state (4 atoms, 1,053 k-points, 8,424-point k-mesh for the non-self-consistent bands, spin-polarised): 83 s on 4 vCPUs (Intel Xeon).", "Together these used 6.5 vCPU-minutes."]}}